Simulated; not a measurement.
{"material": "amorphous SiO₂/largely crystalline HfO₂ with an oxide layer of 50% Ca and 50% Mg", "family": "dipole layers between amorphous silica and largely crystalline hafnia", "design": {"dopant": "Mg", "codopant": "Ca", "share": 50}, "added_cations_1e14_per_cm2": {"Ca": 3.63, "Mg": 3.63}, "method": "Learned potentials made this structure. NEP89 quenched the two films, and PET-MAD relaxed them, and then, with every mass set to 25 u, melted the middle of the stack at 5000 K, held it at 3200 K for 4.5 ps, cooled it to 1400 K in 9 ps and then to 100 K, and relaxed it. r²SCAN at 500 eV (PAW, Γ point, dipole correction) then relaxed it for up to 12 steps, towards 0.12 eV/Å. Atoms tagged 0 stayed where the potentials put them, and those tagged 2 moved as one body. The undoped stacks' and crystalline oxides' values were calculated beforehand in the DFT code, with the same PAW files. A threshold shift is the vacuum step of a blank, which is the same stack with a layer of HfO₂, less this stack's.", "check_against_measurements": "This method missed its check: for six elements, differences between mean shifts were 0.32 V off, where 0.25 was allowed and predicting no change gives 0.44. That supports a large change's direction, and not its size. The other quantities are unchecked. No measured shift was compared for Ca.", "limits": "There is no silicon channel, gate metal or fixed charge, and the layer was put at the interface by hand. The potentials have no explicit long-range electrostatics. PET-MAD's energies favour large dipoles more than r²SCAN's do, so it probably exaggerates differences between layers. The slab's free faces can set its gap. The melt's height is fixed by an assumed volume for each oxide, which the added thickness mostly repeats.", "note": "This is one small glass. Its step scatters from glass to glass by 0.6 to 1.2 V, depending on the layer, so only the mean of many is a prediction. A state's shares are as the DFT code divides it among the atoms, and another division would give other shares.", "zero_of_the_shifts": "The blank only adds HfO₂ to HfO₂, which should shift nothing, yet its vacuum step lies 0.26 ± 0.05 V from that of the stack with no layer, for an unknown cause. So the zero of these shifts is unsure by about that much, and those from the blank were mostly more negative than the measured ones.", "threshold_shift_of_all_cells_V": {"mean": -0.598, "standard_error": 0.076, "cells": 128, "mean_from_the_stack_with_no_layer": -0.333}, "r2SCAN": {"vacuum_step_hafnia_less_silica_eV": -1.192, "slab_gap_eV": 4.162, "highest_filled_state_shares": {"O": 0.95, "Si": 0.0, "Hf": 0.04, "Ca": 0.01, "Mg": 0.0}, "lowest_empty_state_shares": {"O": 0.48, "Si": 0.0, "Hf": 0.5, "Ca": 0.0, "Mg": 0.01}, "threshold_shift_V": -0.637, "largest_force_left_eV_per_angstrom": 0.117, "dopants": {"Ca": {"effective_coordination_number": 4.93, "oxygen_bond_angstrom": 2.377, "share_of_its_oxygens_on_Si": 0.38, "share_of_its_oxygens_on_Hf": 0.76}, "Mg": {"effective_coordination_number": 4.0, "oxygen_bond_angstrom": 2.025, "share_of_its_oxygens_on_Si": 0.38, "share_of_its_oxygens_on_Hf": 0.81}}, "Si_O_Si_bridges": 44, "oxygens_on_one_Si": 9, "O_O_bonds": 0}, "structure_from_the_learned_potentials": {"cell_angstrom": [10.5, 10.5, 28.0], "elements": "O O Si O O Si O O O O Si Si O Si O O Si Si Si O Si O O O Si Si O O O O Si Si O O O O Si O O O O O Si O Si Si O Si O O O O Si O O O O O O O O Si O Si Si Si O O Si O O O O O Hf O O O O O O Hf Hf Hf Hf O Hf Hf O O O O O O O Hf O Hf O O O O O O Hf O Hf Hf O O Hf O Hf O O O O O Hf Hf Hf O O Hf O O O Hf O O O Hf Hf O O Hf O O O O Hf Hf O O Ca O Ca Ca Mg O Mg O Ca Mg O Mg O O O O", "tags": "1001110011011110011100101001010001101000000101000011000101100111111101012112212121111221111122222121122112221122212211111111222211122122121122221111111111111111", "positions_angstrom": [[0.685, 6.064, 11.421], [4.109, 6.675, 7.279], [1.584, 4.051, 7.802], [8.193, 9.871, 12.377], [6.402, 6.072, 11.083], [0.938, 4.507, 10.958], [2.352, 7.379, 5.526], [8.678, 5.124, 7.419], [3.011, 2.279, 9.726], [8.982, 3.581, 9.496], [1.629, 8.667, 6.246], [7.63, 6.112, 12.129], [0.443, 8.29, 12.813], [1.62, 8.835, 9.455], [6.256, 0.815, 11.527], [1.655, 8.47, 7.872], [7.398, 9.168, 8.335], [0.104, 9.131, 14.216], [7.695, 0.263, 11.139], [3.665, 8.462, 14.844], [3.836, 0.393, 6.104], [2.869, 3.189, 7.334], [2.054, 6.215, 15.495], [0.127, 3.354, 7.638], [2.491, 7.767, 15.709], [7.943, 5.652, 6.055], [7.91, 9.407, 5.235], [0.149, 8.426, 10.15], [6.96, 10.434, 7.415], [2.685, 8.197, 10.442], [5.672, 6.67, 7.699], [6.789, 10.482, 5.794], [5.194, 10.15, 5.554], [1.816, 10.482, 9.311], [4.297, 10.326, 13.017], [5.534, 3.272, 6.46], [10.384, 7.484, 11.445], [0.074, 8.82, 5.758], [6.182, 8.06, 8.394], [6.534, 6.389, 6.367], [7.602, 4.289, 5.183], [2.514, 9.981, 5.852], [3.943, 3.288, 6.105], [4.174, 0.109, 10.346], [9.007, 8.393, 5.961], [4.691, 0.742, 11.741], [3.984, 0.674, 7.709], [2.973, 6.073, 6.273], [8.116, 2.613, 7.086], [3.692, 1.853, 5.35], [10.229, 3.58, 11.534], [1.458, 4.464, 9.416], [9.042, 3.619, 7.934], [3.614, 4.779, 5.45], [7.008, 1.477, 5.15], [1.09, 8.572, 15.349], [8.846, 6.849, 5.408], [2.239, 3.949, 11.789], [7.086, 6.753, 13.503], [8.65, 8.45, 7.559], [5.913, 5.393, 8.667], [3.232, 0.759, 9.181], [8.572, 1.696, 11.441], [8.519, 3.379, 11.029], [3.442, 3.229, 10.972], [5.937, 4.794, 10.172], [8.813, 7.118, 11.595], [4.407, 4.409, 10.49], [7.038, 2.917, 5.92], [7.756, 9.899, 9.765], [1.665, 5.462, 7.024], [4.14, 2.235, 12.05], [0.503, 5.921, 22.844], [6.668, 0.216, 14.922], [1.482, 3.96, 18.686], [8.144, 7.662, 20.835], [5.423, 0.667, 21.03], [9.469, 9.438, 19.308], [8.188, 2.41, 22.79], [9.802, 0.257, 16.831], [0.498, 2.421, 22.849], [7.215, 6.061, 15.596], [8.613, 4.215, 18.557], [0.729, 1.47, 15.677], [1.595, 7.836, 18.886], [0.496, 9.423, 22.85], [6.896, 4.161, 22.417], [8.585, 7.652, 18.724], [4.543, 9.526, 19.276], [1.539, 9.882, 18.786], [7.591, 6.215, 17.656], [4.708, 5.896, 19.178], [8.144, 4.159, 20.832], [8.188, 9.407, 22.795], [5.423, 4.166, 21.027], [1.646, 7.672, 22.421], [0.173, 0.669, 21.033], [10.437, 0.599, 18.682], [2.894, 7.678, 20.834], [4.977, 2.254, 15.269], [6.846, 8.142, 15.718], [8.144, 0.658, 20.837], [5.423, 7.67, 21.029], [9.6, 2.489, 19.216], [4.458, 0.307, 15.112], [0.171, 7.671, 21.034], [4.308, 2.417, 21.316], [6.894, 7.662, 22.42], [4.756, 0.019, 17.072], [10.402, 7.596, 17.772], [1.644, 0.671, 22.424], [8.193, 5.906, 22.79], [9.559, 2.416, 21.318], [4.821, 2.243, 19.047], [5.747, 2.415, 22.844], [2.939, 9.423, 22.794], [8.231, 4.592, 12.244], [1.338, 1.852, 17.794], [4.999, 4.352, 18.064], [7.856, 9.867, 16.363], [6.973, 2.396, 15.714], [6.96, 3.584, 17.599], [7.237, 1.056, 17.362], [5.819, 0.49, 18.765], [2.894, 4.169, 20.831], [2.944, 5.922, 22.785], [2.942, 2.424, 22.793], [9.561, 5.915, 21.318], [7.148, 9.059, 18.15], [9.186, 5.962, 15.319], [1.639, 5.851, 18.975], [9.557, 9.418, 21.321], [6.893, 0.662, 22.421], [5.212, 5.446, 16.405], [5.75, 5.915, 22.841], [4.311, 5.918, 21.312], [7.233, 4.152, 14.885], [0.173, 4.166, 21.033], [9.074, 9.107, 14.732], [10.359, 4.348, 17.509], [1.649, 4.169, 22.419], [4.307, 9.419, 21.32], [5.746, 9.414, 22.848], [2.894, 0.676, 20.838], [5.171, 7.756, 17.745], [1.084, 3.22, 14.99], [3.071, 8.425, 12.517], [3.166, 4.186, 15.276], [0.215, 6.1, 16.462], [2.57, 0.69, 15.735], [9.073, 0.836, 13.359], [9.346, 5.872, 19.368], [9.562, 4.094, 14.146], [2.915, 0.43, 17.855], [8.875, 1.993, 14.897], [7.379, 8.691, 13.781], [3.081, 3.93, 17.552], [0.386, 0.228, 13.955], [6.85, 3.515, 10.54], [2.836, 7.958, 17.311]]}, "structure_after_r2SCAN": {"cell_angstrom": [10.5, 10.5, 28.0], "elements": "O O Si O O Si O O O O Si Si O Si O O Si Si Si O Si O O O Si Si O O O O Si Si O O O O Si O O O O O Si O Si Si O Si O O O O Si O O O O O O O O Si O Si Si Si O O Si O O O O O Hf O O O O O O Hf Hf Hf Hf O Hf Hf O O O O O O O Hf O Hf O O O O O O Hf O Hf Hf O O Hf O Hf O O O O O Hf Hf Hf O O Hf O O O Hf O O O Hf Hf O O Hf O O O O Hf Hf O O Ca O Ca Ca Mg O Mg O Ca Mg O Mg O O O O", "tags": "1001110011011110011100101001010001101000000101000011000101100111111101012112212121111221111122222121122112221122212211111111222211122122121122221111111111111111", "positions_angstrom": [[0.784, 5.841, 11.374], [4.109, 6.675, 7.279], [1.584, 4.051, 7.802], [8.578, 9.73, 12.28], [6.621, 5.971, 11.034], [1.064, 4.299, 10.943], [2.352, 7.379, 5.526], [8.678, 5.124, 7.419], [3.169, 2.218, 9.748], [9.08, 3.714, 9.499], [1.629, 8.667, 6.246], [7.848, 5.952, 12.08], [0.813, 8.008, 12.735], [1.77, 8.743, 9.463], [6.449, 0.573, 11.776], [1.655, 8.47, 7.872], [7.398, 9.168, 8.335], [0.55, 8.81, 14.156], [7.855, 0.134, 11.165], [4.147, 8.088, 14.703], [3.836, 0.393, 6.104], [2.869, 3.189, 7.334], [2.513, 5.833, 15.255], [0.127, 3.354, 7.638], [2.968, 7.366, 15.55], [7.943, 5.652, 6.055], [7.91, 9.407, 5.235], [0.324, 8.286, 10.156], [6.96, 10.434, 7.415], [2.89, 8.04, 10.332], [5.672, 6.67, 7.699], [6.789, 10.482, 5.794], [5.194, 10.15, 5.554], [1.98, 10.393, 9.449], [4.354, 10.115, 12.926], [5.534, 3.272, 6.46], [10.592, 7.3, 11.416], [0.074, 8.82, 5.758], [6.182, 8.06, 8.394], [6.534, 6.389, 6.367], [7.602, 4.289, 5.183], [2.514, 9.981, 5.852], [3.943, 3.288, 6.105], [4.454, 0.083, 10.27], [9.007, 8.393, 5.961], [4.858, 0.6, 11.751], [3.984, 0.674, 7.709], [2.973, 6.073, 6.273], [8.116, 2.613, 7.086], [3.692, 1.853, 5.35], [10.389, 3.312, 11.486], [1.575, 4.347, 9.412], [9.042, 3.619, 7.934], [3.614, 4.779, 5.45], [7.008, 1.477, 5.15], [1.595, 8.236, 15.222], [8.846, 6.849, 5.408], [2.369, 3.788, 11.798], [7.314, 6.513, 13.482], [8.65, 8.45, 7.559], [5.913, 5.393, 8.667], [3.369, 0.696, 9.22], [8.69, 1.581, 11.279], [8.613, 3.25, 10.963], [3.616, 3.124, 11.009], [6.052, 4.724, 10.142], [9.007, 7.015, 11.626], [4.544, 4.368, 10.604], [7.038, 2.917, 5.92], [7.77, 9.829, 9.768], [1.665, 5.462, 7.024], [4.339, 2.113, 12.058], [1.031, 5.438, 22.668], [7.053, -0.313, 14.782], [2.0, 3.562, 18.57], [8.671, 7.18, 20.66], [5.951, 0.184, 20.855], [10.094, 8.91, 19.131], [8.716, 1.928, 22.614], [10.284, -0.113, 16.694], [1.026, 1.938, 22.674], [7.644, 5.665, 15.481], [9.11, 3.753, 18.394], [1.202, 1.136, 15.584], [2.02, 7.436, 18.693], [1.024, 8.941, 22.675], [7.423, 3.679, 22.241], [9.076, 7.174, 18.541], [5.09, 9.013, 19.125], [2.102, 9.481, 18.57], [8.05, 5.739, 17.538], [5.211, 5.409, 19.015], [8.671, 3.677, 20.656], [8.715, 8.924, 22.62], [5.95, 3.684, 20.851], [2.173, 7.19, 22.246], [0.701, 0.186, 20.858], [10.953, 0.148, 18.536], [3.421, 7.195, 20.659], [5.438, 1.831, 15.105], [7.354, 7.725, 15.73], [8.671, 0.176, 20.662], [5.95, 7.187, 20.853], [10.049, 2.006, 19.055], [4.883, -0.126, 14.999], [0.698, 7.189, 20.859], [4.835, 1.935, 21.14], [7.422, 7.18, 22.244], [5.2, -0.402, 16.953], [10.875, 7.114, 17.542], [2.171, 0.189, 22.249], [8.72, 5.424, 22.614], [10.086, 1.933, 21.143], [5.242, 1.759, 18.875], [6.274, 1.932, 22.668], [3.467, 8.94, 22.619], [8.425, 4.435, 12.154], [1.811, 1.482, 17.711], [5.475, 3.889, 17.882], [8.331, 9.464, 16.255], [7.412, 2.004, 15.541], [7.443, 3.144, 17.419], [7.67, 0.645, 17.18], [6.318, -0.002, 18.608], [3.422, 3.687, 20.655], [3.472, 5.439, 22.61], [3.469, 1.942, 22.617], [10.088, 5.433, 21.142], [7.674, 8.689, 18.097], [9.612, 5.558, 15.155], [2.124, 5.445, 18.841], [10.084, 8.936, 21.146], [7.42, 0.179, 22.246], [5.669, 5.018, 16.25], [6.278, 5.433, 22.665], [4.839, 5.436, 21.137], [7.657, 3.761, 14.717], [0.7, 3.684, 20.857], [9.52, 8.722, 14.631], [10.852, 3.89, 17.363], [2.176, 3.686, 22.244], [4.834, 8.936, 21.144], [6.273, 8.932, 22.672], [3.421, 0.193, 20.662], [5.647, 7.308, 17.628], [1.488, 2.872, 14.841], [3.39, 8.105, 12.403], [3.626, 3.781, 15.085], [0.692, 5.608, 16.243], [3.035, 0.381, 15.645], [9.653, 0.599, 13.118], [9.856, 5.41, 19.196], [9.926, 3.732, 13.956], [3.434, 0.192, 17.762], [9.285, 1.61, 14.716], [7.777, 8.464, 13.703], [3.551, 3.52, 17.373], [0.847, -0.102, 13.871], [6.93, 3.396, 10.458], [3.304, 7.46, 17.154]]}, "run_times": ["melt and quench of 2 cells with the learned potential PET-MAD, 64 runs (160 atoms): 2,110 to 10,808 s each on 4 vCPUs (AMD EPYC, Intel Xeon).", "r²SCAN relaxation, 128 runs (160 atoms): 82 to 822 s each on 16 vCPUs (AMD EPYC, Intel Xeon).", "HSE06 single point, 4 runs (160 atoms): 378 to 899 s each on 16 vCPUs (AMD EPYC, Intel Xeon)."]}